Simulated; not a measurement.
{"formula": "VNiPt", "space_group": "Pmmm", "property": "relaxed structure and formation energy", "method": {"name": "r²SCAN", "program": "dft", "known_error": "On magnetic metals in our tests, it missed measured formation enthalpies by 0.08 eV per atom and volumes by 2% on average. Its competing phases and elements may have used any of our builds. Put on one zero, their energies agreed within 0.13 meV per atom in nine of ten, but about one magnetic run in fifty ended in another state."}, "notes": ["A learned potential took the relaxation's first steps, and DFT finished it. No distortion of lower symmetry was looked for, except any that an order of spins or orbitals brings, so the crystal may be unstable against one.", "The values with spin–orbit coupling rest on a further run, with no atom moved and the spins started along c. All the others leave it out.", "The hull is built from a list of measured and predicted phases of these elements, in the same method. Most of those were relaxed by a learned potential and then loosely by DFT, which in a few left the potential's cell as it was.", "In our tests the cohesive energies of 22 transition metals missed by 0.4 eV per atom on average, and a compound carries its elements' errors in proportion.", "The states at the Fermi level are averaged over about 0.1 eV.", "A label such as V1 counts that element's sites, in the structure's order.", "The formation energy is relative to bcc V, ferromagnetic fcc Ni and fcc Pt."], "caution": "Some of these results are doubtful; see the notes after them.", "values": {"formation_energy_eV_per_atom": -0.441, "energy_above_hull_meV_per_atom": 39, "cohesive_energy_eV_per_atom": 5.44, "band_gap_eV": 0.0, "states_at_fermi_level_per_eV_per_atom": 0.75, "unenhanced_sommerfeld_coefficient_mJ_per_K2_per_mol_of_atoms": 1.76, "density_g_per_cm3": 13.12, "volume_Å3_per_atom": 12.85, "magnetic_order": "ferromagnetic", "kind_of_order_is_decided_in_this_method": false, "net_moment_μB_per_formula_unit": 0.22, "formation_energy_with_spin_orbit_eV_per_atom": -0.437, "band_gap_with_spin_orbit_eV": 0.0, "dimensions_of_bonding": 3, "is_polar": false, "nearest_neighbours_Å": {"Ni–Ni": 2.44, "V–Ni": 2.55, "V–Pt": 2.61}, "neighbours": {"V1": "8 Pt at 2.64 Å, 2 V at 2.68 Å and 2 Ni at 2.79 Å [cuboctahedron]", "V2": "8 Ni at 2.55 Å, 2 Pt at 2.61 Å and 2 V at 2.68 Å [cuboctahedron]", "Ni": "3 Ni (1 at 2.44 and 2 at 2.68 Å), 5 V (4 at 2.55 and 1 at 2.79 Å) and 4 Pt at 2.63 Å [cuboctahedron]", "Pt": "5 V (1 at 2.61 and 4 at 2.64 Å), 4 Ni at 2.63 Å and 3 Pt (2 at 2.68 and 1 at 2.81 Å) [cuboctahedron]"}, "lowest_mixture_of_other_formulas": [{"formula": "VNi2Pt", "space_group": "I-4m2", "share_of_atoms": 0.667, "formation_energy_eV_per_atom": -0.38, "structure_is_from": "Alexandria"}, {"formula": "VPt", "space_group": "Pmma", "share_of_atoms": 0.333, "formation_energy_eV_per_atom": -0.678, "structure_is_from": "the Materials Project"}], "energy_above_that_mixture_meV_per_atom": 39}, "structure": {"cell": {"a": 2.676, "b": 3.591, "c": 8.024}, "sites": [["V", "1a", 0, 0, 0], ["V", "1h", 0.5, 0.5, 0.5], ["Ni", "2q", 0, 0, 0.3479], ["Pt", "2t", 0.5, 0.5, 0.1749]], "relaxed_in": "r²SCAN", "before_relaxation": {"source": "a calculated one from the Open Quantum Materials Database", "space_group": "Pmmm", "cell": {"a": 2.684, "b": 3.633, "c": 8.057}, "sites": [["V", "1a", 0, 0, 0], ["V", "1h", 0.5, 0.5, 0.5], ["Ni", "2q", 0, 0, 0.3482], ["Pt", "2t", 0.5, 0.5, 0.174]]}}, "notes_on_the_results": {"notes": ["Another structure of this formula, one from OQMD in space group Imm2, lies 11 meV per atom below the crystal. That structure has a formation energy of −0.452 eV per atom and 12.8 Å³ per atom, and is listed with 3 atoms in its primitive cell. On its own mesh of k-points, that structure's gap is zero in r²SCAN.", "The magnetic order is undecided, since the lowest states are too close to rank with confidence. DFT often gives a metal weak moments that the real one lacks, so this one's may not be real.", "Its states at the Fermi level have no value with spin–orbit coupling, since the ground state and the further runs with it and without it don't all have the same net moment, which may or may not be the coupling's doing."]}, "run_times": {"relaxation_and_ground_state": ["The learned potential PET-OMat, first guess at the structure, which DFT may not use (6 atoms): 6 s on 4 vCPUs (Intel Xeon).", "r²SCAN single point, 7 runs (6 atoms): from 9 s (576 k-points, light settings) to 41 s (1,120 k-points, spin-polarised) on 4 vCPUs (AMD EPYC), summing to 2.2 min.", "r²SCAN single point, 8 runs (12 atoms, spin-polarised): from 12 s (288 k-points, light settings) to 38 s (560 k-points) on 16 vCPUs, summing to 2.7 min.", "r²SCAN relaxation, 4 runs: from 15 s (6 atoms, 480 k-points, spin-polarised, 5 steps) to 67 s (12 atoms, 560 k-points, spin-polarised, 4 steps) on 16 vCPUs (AMD EPYC), summing to 1.9 min.", "r²SCAN single point with band energies (6 atoms, 1,120 k-points, bands at 471 k-points, spin-polarised): 16 s on 16 vCPUs (AMD EPYC).", "r²SCAN single point with density of states (6 atoms, 288 k-points, 2,304-point k-mesh for the density of states, spin-polarised): 11 s on 16 vCPUs (AMD EPYC).", "r²SCAN+SOC single point with density of states (6 atoms, 288 k-points, 2,304-point k-mesh for the density of states): 41 s on 16 vCPUs (AMD EPYC).", "Together these used 1.7 vCPU-hours."]}}